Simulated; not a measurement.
{"formula": "BaAl2S4", "space_group": "I422", "property": "phonon spectrum", "method": {"name": "harmonic phonons by finite displacements in r²SCAN+rVV10", "program": "The DFT code for the forces and phonopy 4.13 for the interpolation, with our own scripts for the force constants and sums", "known_error": "In our tests of r²SCAN on insulators without moments, the highest optical frequency at Γ, without any longitudinal shift, was typically 1.3% from the measured one (91 crystals) and the entropy at 298 K 1.2% (62), with nine in ten within about 6 and 4%, but one soft polar mode was 30% too low."}, "notes": ["The force constants are from frozen waves at 13 distinct wavevectors, on a superlattice that is at least 23 Å across.", "The LO–TO splitting is from Born charges and ε∞ found by perturbation theory with r²SCAN.", "The sums over the modes are given whether or not the crystal survives to each temperature, and leave out anharmonicity and thermal expansion.", "An instability between the calculated wavevectors could be missed, as could a weak one to a uniform strain.", "The Debye temperature is that of a Debye spectrum with the same mean frequency, and can lie far from the usual one, which rests on the sound waves.", "The dispersion's lines are in the reciprocal axes of the conventional cell, and run from Γ up to the wave that doubles the primitive cell. A point with * is interpolated, which is least sure for the lowest branches, and can make a real mode imaginary. At ζ = 0 the longitudinal modes have their shift for that direction.", "Wavevectors q are in the reciprocal axes of the conventional cell. After ≡ comes the shortest equivalent one.", "The remaining notes are on the crystal's structure and ground state.", "The gap in r²SCAN+rVV10 is typically 20 to 30% too narrow, by our tests."], "caution": "The crystal's structure or ground state is in some doubt; see the notes after the results.", "structure": {"cell": {"a": 7.747, "c": 5.883}, "sites": [["Ba", "2a", 0, 0, 0], ["Al", "4c", 0, 0.5, 0], ["S", "8j", 0.1565, 0.6565, 0.25]], "relaxed_in": "r²SCAN+rVV10", "starting_structure": "a calculated one from the Open Quantum Materials Database"}, "values": {"has_imaginary_modes": false, "highest_frequency_cm-1": 524, "optical_frequencies_at_gamma_cm-1": [43, 117, 117, 144, 166, 166, 171, 218, 218, 291, 314, 370, 375, 375, 408, 457, 457, 518], "frequencies_at_zone_boundary_cm-1": {"q = (1/2, 1/2, 0)": [53, 63, 73, 82, 105, 114, 144, 150, 167, 179, 215, 218, 292, 320, 368, 369, 376, 411, 458, 500, 523], "q = (1/2, 0, 1/2)": [54, 58, 88, 103, 116, 126, 146, 153, 157, 199, 201, 202, 250, 355, 355, 374, 380, 463, 472, 488, 496], "q = (0, 0, 1) ≡ (1, 0, 0)": [60, 65, 65, 81, 124, 124, 136, 151, 151, 194, 208, 208, 293, 330, 366, 368, 368, 414, 492, 492, 524]}, "dispersion_cm-1": {"(ζ, 0, 0)": {"ζ = 0": [0, 0, 0, 43, 117, 135, 144, 166, 169, 171, 218, 226, 291, 314, 370, 375, 376, 408, 457, 498, 518], "ζ = 1/4*": [24, 29, 48, 49, 117, 125, 144, 164, 165, 177, 216, 224, 291, 316, 369, 374, 375, 409, 461, 496, 519], "ζ = 1/2": [44, 50, 61, 88, 103, 118, 142, 159, 160, 182, 212, 219, 292, 321, 368, 371, 373, 411, 472, 495, 522], "ζ = 3/4*": [58, 59, 77, 77, 115, 121, 137, 154, 155, 189, 209, 213, 293, 327, 367, 369, 370, 413, 485, 493, 524], "ζ = 1": [60, 65, 65, 81, 124, 124, 136, 151, 151, 194, 208, 208, 293, 330, 366, 368, 368, 414, 492, 492, 524]}, "(ζ, ζ, 0)": {"ζ = 0": [0, 0, 0, 43, 117, 135, 144, 166, 169, 171, 218, 226, 291, 314, 370, 375, 376, 408, 457, 498, 518], "ζ = 1/8*": [20, 21, 33, 46, 114, 134, 144, 164, 169, 173, 217, 224, 291, 315, 369, 374, 376, 409, 457, 498, 519], "ζ = 1/4": [38, 41, 52, 63, 105, 130, 144, 159, 168, 175, 216, 221, 292, 317, 369, 372, 376, 410, 457, 498, 520], "ζ = 3/8*": [50, 58, 60, 89, 93, 124, 143, 153, 167, 178, 215, 219, 292, 319, 369, 369, 376, 411, 457, 499, 522], "ζ = 1/2": [53, 63, 73, 82, 105, 114, 144, 150, 167, 179, 215, 218, 292, 320, 368, 369, 376, 411, 458, 500, 523]}, "(0, 0, ζ)": {"ζ = 0": [0, 0, 0, 51, 117, 117, 150, 166, 166, 171, 218, 218, 291, 314, 370, 375, 375, 457, 457, 502, 518], "ζ = 1/4*": [38, 39, 52, 104, 109, 130, 139, 162, 163, 165, 202, 241, 250, 339, 365, 375, 378, 455, 465, 505, 507], "ζ = 1/2": [52, 65, 67, 110, 116, 125, 145, 152, 165, 192, 201, 209, 247, 354, 357, 374, 379, 464, 474, 475, 513], "ζ = 3/4*": [55, 64, 72, 107, 114, 118, 131, 149, 166, 187, 194, 232, 266, 340, 364, 370, 374, 434, 482, 487, 521], "ζ = 1": [60, 65, 65, 81, 124, 124, 136, 151, 151, 194, 208, 208, 293, 330, 366, 368, 368, 414, 492, 492, 524]}}, "density_of_states": {"bin_width_cm-1": 40, "percent_of_modes": [1, 12, 12, 14, 11, 7, 4, 1, 6, 13, 2, 7, 9, 1]}, "mean_frequency_cm-1": 248, "mean_frequency_by_element_cm-1": {"Ba": 82, "Al": 337, "S": 245}, "debye_temperature_of_the_mean_frequency_K": 475, "widest_gap_cm-1": 28, "branch_groups": [{"branches": 13, "range_cm-1": [0, 293], "kinetic_energy_percent": {"S": 60, "Ba": 23, "Al": 17}}, {"branches": 4, "range_cm-1": [314, 380], "kinetic_energy_percent": {"S": 71, "Al": 29}}, {"branches": 4, "range_cm-1": [408, 524], "kinetic_energy_percent": {"Al": 66, "S": 34}}], "zero_point_energy_meV_per_atom": 46.1, "vibrational_free_energy_meV_per_atom": {"50 K": 46, "100 K": 42, "200 K": 27, "298 K": 3, "600 K": -112, "1000 K": -322}, "vibrational_entropy_J_per_K_mol_atoms": {"50 K": 3.1, "100 K": 9.2, "200 K": 19.8, "298 K": 27.9, "600 K": 43.9, "1000 K": 56.4}, "isochoric_heat_capacity_J_per_K_mol_atoms": {"50 K": 5.7, "100 K": 11.9, "200 K": 18.7, "298 K": 21.6, "600 K": 24.0, "1000 K": 24.6}, "isochoric_specific_heat_at_298_K_J_per_g_K": 0.472, "mean_on_site_force_constant_N_per_m": {"Ba": 65, "Al": 219, "S": 143}, "rms_displacement_along_one_axis_at_298_K_Å": {"Ba": 0.114, "Al": 0.102, "S": 0.108}, "rms_displacement_along_one_axis_at_0_K_Å": {"Ba": 0.042, "Al": 0.053, "S": 0.055}, "rms_displacement_by_axis_at_298_K_Å": {"Ba": {"c": 0.134, "perpendicular to c": 0.101}, "Al": {"c": 0.083, "perpendicular to c": 0.11}, "S": {"c": 0.098, "perpendicular to c": 0.113}}}, "ground_state": {"method": "r²SCAN+rVV10", "program": "dft", "energy_above_hull_meV_per_atom": 13, "magnetic_order": "none"}, "notes_on_the_results": {"notes": ["The optical frequencies at Γ are without the shift of the longitudinal modes, which takes none above the highest.", "The zone's boundary is listed only where a wave doubles the cell. The softest mode there has 96% of its kinetic energy on Ba, and moves the atoms mostly along c. Ba moves furthest.", "The remaining notes are on the crystal's structure and ground state.", "The crystal lies 13 meV per atom above another structure of this formula, one from OQMD in space group Fddd."]}, "run_times": {"this_property": ["r²SCAN+rVV10 single point, 29 runs: from 8 s (7 atoms, 4×4×4 k-mesh) to 23 s (14 atoms, 32 k-points) on 4 vCPUs (Intel Xeon), summing to 8.5 min.", "r²SCAN+rVV10 single point, 78 runs (28 atoms, 16 k-points): 6 to 17 s each on 16 vCPUs, summing to 12 min.", "r²SCAN DFPT permittivity and Born charges with their ground state (7 atoms, 45 k-points, further k-points of its own for the field's response): 15 s on 4 vCPUs (Intel Xeon).", "phonopy, phonon spectrum and thermal properties from given force constants (7 atoms): 2 s on 4 vCPUs (AMD EPYC).", "phonopy, phonon density of states from given force constants (7 atoms): 2 s on 4 vCPUs (AMD EPYC).", "phonopy, phonon dispersion from given force constants (7 atoms): 1 s on 4 vCPUs (AMD EPYC).", "Together these used 3.7 vCPU-hours."]}}